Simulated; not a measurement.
{"formula": "Hg3SiS2F6", "space_group": "P-3m1", "property": "effective masses", "method": {"name": "r²SCAN+rVV10 without spin–orbit coupling or phonons, as the bare bands' conductivity masses, averaged over each edge's carriers at 300 K", "program": "The DFT code and BoltzTraP2 26.3.1", "known_error": "We have no test on bands as narrow as its holes', whose masses depend strongly on the functional, and whose real carriers often hop as small polarons, while in our tests the electrons' masses of 12 semiconductors were 8% off HSE06's."}, "notes": ["A carrier's mass is the harmonic mean over directions.", "The distance to the next band is the least at one k-point, among the states within 0.1 eV of the edge.", "Spin–orbit coupling on its heavy atoms can change the masses markedly.", "The remaining notes are on the crystal's structure and ground state.", "The gap of a halide in r²SCAN+rVV10 is typically 25 to 35% too narrow, by our tests."], "caution": "Some of these results are doubtful; see the notes after them.", "structure": {"cell": {"a": 7.291, "c": 4.421}, "sites": [["Hg", "3e", 0.5, 0, 0], ["Si", "1b", 0, 0, 0.5], ["S", "2d", "1/3", "2/3", 0.241], ["F", "6i", 0.1104, 0.8896, 0.282]], "relaxed_in": "r²SCAN+rVV10", "starting_structure": "a calculated one from the Materials Project"}, "values": {"electron_mass_mₑ": 0.72, "electron_masses_by_direction_mₑ": {"in the ab plane": 0.64, "along c": 0.95}, "electron_density_of_states_mass_mₑ": 0.73, "effective_density_of_conduction_states_at_300_K_per_cm3": 1.6e+19, "conduction_bottom_at": "Γ", "distance_to_the_next_conduction_band_eV": 1.59, "hole_mass_mₑ": 4.2, "hole_masses_by_direction_mₑ": {"in the ab plane": 3.1, "along c": 13}, "hole_density_of_states_mass_mₑ": 11, "effective_density_of_valence_states_at_300_K_per_cm3": 9.7e+20, "valence_top_at": "L", "distance_to_the_next_valence_band_eV": 0.0}, "ground_state": {"method": "r²SCAN+rVV10", "program": "dft", "energy_above_hull_meV_per_atom": 53, "magnetic_order": "none"}, "notes_on_the_results": {"notes": ["HSE06 puts the valence top at M, so the holes' masses may differ from these.", "The remaining notes are on the crystal's structure and ground state.", "The crystal lies 53 meV per atom above another structure of this formula, one from Alexandria in space group C2/m."]}, "run_times": {"this_property": ["r²SCAN+rVV10 single point with band energies, 2 runs (12 atoms, 60 k-points): 6 s (bands at 1 k-point) and 11 s (bands at 44 k-points) on 4 vCPUs (AMD EPYC).", "r²SCAN+rVV10 single point with band energies, 4 runs (12 atoms, 60 k-points): from 9 s (bands at 251 k-points) to 12 s (bands at 320 k-points) on 16 vCPUs (AMD EPYC), summing to 41 s.", "BoltzTraP2, band interpolation and Boltzmann transport (12 atoms, 7 bands, 517 irreducible k-points): 7 s on 4 vCPUs (AMD EPYC).", "Together these used 13 vCPU-minutes."]}}